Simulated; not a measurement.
{"formula": "CsPbMnCl6", "space_group": "P1", "property": "Bader charges", "method": {"name": "r²SCAN+U+rVV10 (U = 1.7 eV on Mn), with Bader's analysis of the density", "program": "our DFT code", "known_error": "In our tests on over 100 crystals, our DFT code's and VASP's mean charges of an element differed by 0.01 e in the median, and by about 0.3 e at most, in perchlorates, where our DFT code's match a calculation with all the electrons."}, "notes": ["Sites are numbered by element in the order of the structure's list, and are given only where an element's atoms differ by 0.05 e or more.", "A Bader charge is not an oxidation state: in a salt it's usually smaller, and in an alloy it also counts how the atoms share the space.", "Our own script averages the atoms' charges, and gives any maximum of the density on a bond between two like atoms of a non-metal or metalloid to those atoms.", "The values leave out spin–orbit coupling.", "The remaining notes are on the crystal's structure and ground state.", "In our tests on five chlorides and bromides, the gap in r²SCAN with a U was up to 1.5 eV too narrow.", "r²SCAN+U+rVV10 can choose the wrong magnetic order, or give one to a crystal that really has none.", "With a U, an order of the d orbitals can distort a crystal far more than it really does."], "caution": "The crystal's structure or ground state is in some doubt; see the notes after the results.", "structure": {"cell": {"a": 5.955, "b": 6.798, "c": 7.047, "alpha": 61.98, "beta": 87.97, "gamma": 88.52}, "sites": [["Cs", "1a", 0, 0, 0], ["Pb", "1a", 0.596, 0.3633, 0.3481], ["Mn", "1a", 0.6949, 0.6662, 0.6512], ["Cl", "1a", 0.448, 0.8457, 0.7661], ["Cl", "1a", 0.4869, 0.3455, 0.7998], ["Cl", "1a", 0.4955, 0.7923, 0.2889], ["Cl", "1a", 0.9101, 0.4983, 0.0195], ["Cl", "1a", 0.9198, 0.9781, 0.5039], ["Cl", "1a", 0.9512, 0.4873, 0.5163]], "relaxed_in": "r²SCAN+U+rVV10 (U = 1.7 eV on Mn)", "starting_structure": "a calculated one from the Alexandria database"}, "values": {"mean_charges_e": {"Cs": 0.87, "Pb": 1.33, "Mn": 1.6, "Cl": -0.64}, "charges_of_unlike_sites_e": {"Cl1": -0.59, "Cl2": -0.61, "Cl3": -0.7, "Cl4": -0.69, "Cl5": -0.61, "Cl6": -0.6}, "mean_basin_volumes_Å3": {"Cs": 34.3, "Pb": 28.5, "Mn": 9.5, "Cl": 29.7}}, "ground_state": {"method": "r²SCAN+U+rVV10", "program": "our DFT code", "energy_above_hull_meV_per_atom": 46, "magnetic_order": "ferromagnetic", "kind_of_order_is_decided_in_this_method": false}, "notes_on_the_results": {"notes": ["The remaining notes are on the crystal's structure and ground state.", "The crystal's relaxation began in space group C2 with 9 atoms in the primitive cell, and didn't keep that symmetry.", "The magnetic order is undecided, since an order that lay near or below parallel spins in rougher runs has no final run on this structure."]}, "run_times": {"this_property": ["Our DFT code, r²SCAN+U+rVV10 single point with Bader charges (18 atoms, 80 k-points, spin-polarised): 2.7 min on 16 vCPUs (Intel Xeon)."]}}